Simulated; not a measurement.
{"formula": "Hf5RuRh4", "space_group": "P4/mmm", "property": "optical response and colour of a metal", "method": {"name": "r²SCAN", "program": "dft", "known_error": "In our tests on 21 metals, its reflectance near 633 nm missed the measured one by 4 percentage points in the median, but by 19 to 28 in copper, TiN and AuAl₂, and in an earlier test by 38 in VN."}, "notes": ["The spectrum is that of independent particles, without local fields or spin–orbit coupling. The free electrons' damping isn't calculated, but taken as 0.1 eV. The transitions between bands are smeared by 0.1 eV, and their lifetimes, which would smooth peaks and dips, are left out.", "A reflectance is a flat surface's at normal incidence, and the colour is that of its mirror reflection in daylight. They and ε are means over polarisations. The film is free-standing and has that mean ε, and the sunlight is AM1.5G. The sphere is far smaller than the wavelength, and a value for a range is a mean over photon energy. The dip is the lowest clear local minimum from 390 to 750 nm, and its place is only rough.", "The lowest plasmon is taken as the first energy at which ε₁ rises through zero with an ε₂ under 2, or under 5 if that zero is sharp. The strongest peak of energy loss can lie far higher. Over 8 eV ε₁ often grazes zero, so the plasmon can be many eV wide, and another zero could have counted. Its energy hasn't been tested against measurement."], "values": {"unscreened_plasma_energy_of_free_electrons_eV": 5.65, "least_unscreened_plasma_energy_over_polarisations_eV": 5.28, "polarisation_of_plasmon_and_onset": "none, as they are those of the mean ε", "lowest_plasmon_eV": 12.29, "interband_onset_eV": null, "reflectance_percent": {"450 nm": 33, "550 nm": 34, "633 nm": 48, "650 nm": 51}, "permittivity_at_633_nm": {"ε1": -2.4, "ε2": 8.8}, "dip_in_reflectance": {"wavelength_nm": 470, "reflectance_percent": 33}, "interband_ε2": {"0.5 eV": 60, "0.75 eV": 29, "1 eV": 13, "1.25 eV": 12, "1.5 eV": 13, "2 eV": 8.2, "3 eV": 9.8, "5 eV": 13}, "plasmonic_quality_−ε1/ε2_at_633_nm": 0.27, "colour_CIELAB": {"L*": 67, "a*": 9, "b*": 4, "C*": 10}, "sunlight_absorbed_by_an_opaque_piece_percent": 41, "daylight_through_a_10_nm_film_percent": 46, "width_of_hyperbolic_range_eV": 0.0, "absorption_of_a_small_sphere_in_water_um2_per_um3": {"400 to 700 nm": 19, "700 to 1350 nm": 7.0}, "mean_interband_ε2_from_800_to_2500_nm": 21}, "structure": {"cell": {"a": 3.23, "c": 16.432}, "sites": [["Hf", "1a", 0, 0, 0], ["Hf", "2g", 0, 0, 0.2009], ["Hf", "2g", 0, 0, 0.4013], ["Ru", "1d", 0.5, 0.5, 0.5], ["Rh", "2h", 0.5, 0.5, 0.1016], ["Rh", "2h", 0.5, 0.5, 0.3018]], "relaxed_in": "r²SCAN", "starting_structure": "a calculated one from the Alexandria database"}, "ground_state": {"method": "r²SCAN", "program": "dft", "energy_above_hull_meV_per_atom": 58, "magnetic_order": "none"}, "notes_on_the_results": {"notes": ["The free electrons' plasma energy is 5.65 eV (5.8 across c and 5.3 along c). The mean ε₁ first rises through zero at 2.11 eV, but with an ε₂ of 8.2 that is too damped to count as a plasmon. The lowest zero that is sharp, or has little loss, is the plasmon at 12.29 eV.", "Up to 8 eV, the mean ε₂ of the transitions between bands has local peaks of 18 at 4.2 eV and 12 at 6.4 eV. It is already over 1 at 0.3 eV, the lowest energy that is looked at, so no onset is given. A clear window, in which it stays under 1 just above the plasmon, is looked for only where the plasmon lies under 5 eV.", "At 633 nm, depending on the polarisation, it reflects 46% across c and 51% along c, a contrast of 5 points.", "Between 0.5 and 5 eV, a small sphere of it in water absorbs with its most prominent peak at 2.02 eV, where its cross-section for each volume is 25 μm² per μm³ and ε is −2.4 + 6.0i for the polarisation that absorbs most. By 5 eV that cross-section has risen further, to 42. The sphere's plasmon needs ε₁ near −3.5 and a small ε₂.", "From 6.10 eV to 6.17 eV, ε₁ is negative for one polarisation and positive for another. But to count as hyperbolic it has to be larger in size than ε₂ in both, and no such range is 0.05 eV wide. Within that stretch it comes nearest at 6.12 eV, where ε is 0.08 + 10i across c and −0.41 + 10i along c."]}, "run_times": {"this_property": ["r²SCAN single point with independent-particle optics (10 atoms, 392 k-points, 213 bands, k·p interpolation between the k-points): 5.3 min on 4 vCPUs (Intel Xeon)."]}}